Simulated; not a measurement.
{"formula": "Rh3Se8", "space_group": "R-3", "property": "surface energy and work function", "of": {"face": "(1 1 -2 0)", "termination": "half a plane of RhSe2, with Se at 0.99 Å beneath it as cut"}, "method": {"name": "r²SCAN on a slab", "program": "dft", "known_error": "In our r²SCAN tests, work functions were 0.2 eV too low on average and up to 0.7 (37 faces of 16 crystals), and five elements' mean surface energies within 21% of measurement; compounds' are untested."}, "notes": ["The surface stress is rough: in our test on one face of a metal, it went from 0.8 to 1.9 N/m with the mesh and the thickness.", "The cut leaves half of one plane on each side, and a face that ends in a whole plane can have very different values.", "The cut breaks 7.9 Rh–Se (2.50 to 2.52 Å) and 2.0 Se–Se (2.41 Å) bonds per nm², for the two new faces together.", "The slab is bare and stoichiometric. A learned potential (PET-OMat) chose its cut and starting positions, from which r²SCAN relaxed it. A reconstruction may have been missed, and no other thickness was tried."], "values": {"surface_energy_J_per_m2": 0.76, "work_function_eV": 5.24, "tensile_surface_stress_averaged_over_directions_N_per_m": 0.7, "outer_atoms_move_out_from_slab_middle_A": {"Se": -0.12, "Rh": -0.4}}, "structure": {"cell": {"a": 8.569, "c": 10.288}, "sites": [["Rh", "9d", 0.5, 0, 0.5], ["Se", "6c", 0, 0, 0.1204], ["Se", "18f", 0.0142, 0.2588, 0.373]], "relaxed_in": "r²SCAN", "starting_structure": "a measured one from the Crystallography Open Database", "slab": {"atoms": 66, "thickness_A": 12.9, "surface_cell": {"a": 6.02, "b": 16.91, "gamma": 91.1}}}, "ground_state": {"method": "r²SCAN", "program": "dft", "energy_above_hull_meV_per_atom": 0, "magnetic_order": "none"}, "notes_on_the_results": {"notes": ["Another cut of this face gives 0.73 J/m², as the mean of its two sides."]}, "run_times": {"this_property": ["The learned potential PET-OMat, first guess at the structure, which DFT may not use (11 atoms): 9 s on 4 vCPUs (Intel Xeon).", "The learned potential PET-OMat, screening and relaxations of candidate slabs, 3 runs (at most 112 atoms): from 81 s (1 face) to 5.2 min (12 faces) on 16 vCPUs (AMD EPYC), summing to 8.0 min.", "r²SCAN relaxation in a fixed cell, 4 runs (cell with vacuum): from 61 s (22 atoms, 36 k-points, 6 steps) to 3.3 min (33 atoms, 30 k-points, 12 steps) on 16 vCPUs (AMD EPYC), summing to 8.0 min.", "r²SCAN single point, 8 runs: from 34 s (11 atoms, 1,008 k-points) to 2.4 min (66 atoms, 36 k-points, cell with vacuum) on 16 vCPUs (AMD EPYC), summing to 9.0 min.", "Together these used 6.7 vCPU-hours.", "These runs were for 4 cuts of its faces together."]}}